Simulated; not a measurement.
{"formula": "RbNaPdF6", "space_group": "P312", "property": "band gap", "method": {"name": "HSE06, without phonons or spin–orbit coupling, but for the values that name the coupling", "program": "dft", "known_error": "We have no test on such crystals, and in our tests on nine compounds of Pd, Pt or Ir without moments, none an oxide, fluoride or chloride, HSE06 missed the measured gap by 0.3 eV on average, either way."}, "notes": ["If this gap lies between the filled and the empty d levels of Pd, excitations within that shell can absorb light far below it.", "Coordinates of k are in the reciprocal axes of the conventional cell."], "values": {"band_gap_eV": 4.71, "gap_type": "direct", "valence_top_at": "L", "conduction_bottom_at": "L", "least_direct_gap_eV": 4.71, "band_gap_with_spin_orbit_eV": 4.64}, "structure": {"cell": {"a": 5.654, "c": 5.893}, "sites": [["Rb", "1a", 0, 0, 0], ["Na", "1d", "1/3", "2/3", 0.5], ["Pd", "1f", "2/3", "1/3", 0.5], ["F", "6l", 0.3923, 0.0496, 0.6851]], "relaxed_in": "r²SCAN", "starting_structure": "a calculated one from the Alexandria database"}, "ground_state": {"method": "r²SCAN", "program": "dft", "energy_above_hull_meV_per_atom": 24, "band_gap_eV": 2.89, "magnetic_order": "none"}, "notes_on_the_results": {"notes": ["The conduction bands are as low at a point near k = (0.66, −0.32, 0.09), to within 0.01 eV.", "The gap with spin–orbit coupling is HSE06's, less the 0.07 eV that the coupling takes from the gap in r²SCAN on this structure."]}, "run_times": {"this_property": ["HSE06 single point with band energies (9 atoms, 4×4×4 k-mesh, bands at 1 k-point): 26 s on 16 vCPUs (Intel Xeon).", "r²SCAN+SOC single point with band energies (9 atoms, 4×4×4 k-mesh, with a search for the band edges over many further k-points): 19 s on 16 vCPUs (Intel Xeon).", "Together these used 12 vCPU-minutes.", "Of these, the runs added for a study of the band edges with spin–orbit coupling (methods run: r²SCAN+SOC) used 5.1 vCPU-minutes.", "A calculation may also rest on runs that weren't added for it."]}}